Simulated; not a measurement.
{"material": "amorphous Sb₂₉As₁₈Te₅₃", "family": "selector and phase-change alloys", "design": {"base": "Te", "second": "Sb", "second_percent": 29, "third": "As", "third_percent": 18, "fourth": null, "fourth_percent": 0}, "nominal_atomic_percent": {"As": 18.0, "Sb": 29.0, "Te": 53.0}, "method": "One cell of this glass, which learned potentials quenched from the melt and DFT then relaxed. One cell's values scatter about the glass's. The melts were cooled under a load, which was chosen to bring six trial glasses near their measured densities. So fast a quench leaves more disorder than a real glass has, and the composition may really crystallise or unmix. The cells were relaxed in r²SCAN+rVV10 at one k-point, without spin, first by VASP and then more tightly by our DFT code, which moved this cell's atoms by up to 0.04 Å. The density, the neighbours, the spectrum and HSE06's levels are our DFT code's, of the cells as it left them. The moduli, the formation energy and any dielectric constant are VASP's, of the cells as VASP had left them. A cell counts as relaxed if no force is over 0.15 eV/Å. A learned potential proposes how the ions follow a strain or a field, and directions in which it slides are pinned. That can leave one cell's modulus a fifth too high. The moduli are Voigt's averages, an upper bound. Neighbours are counted within 0.4 Å of the sum of their covalent radii but not across four-membered rings, and their means are over the atoms. The mean bond length averages each kind of bond's median. The formation energy is from the elements' crystals and molecules, whose runs had their own cutoff and k-meshes, with no correction. The electrons' responses are plain r²SCAN's. The spectrum is our DFT code's, of independent electrons on a 2×2×2 mesh, with the empty bands raised by HSE06's shift. Tauc's line is fitted where α is 100,000 to 400,000 per cm. The index is at 1550 nm, from that spectrum alone. The index leaves out the defects' absorption, below the Tauc gap or under 0.25 eV in r²SCAN. From that cut up to the foot of the range of Tauc's fit, or to 0.2 eV above the cut if that is higher, ε₂ is capped by a curve of Tauc's form, (1 − cut/E)², which is scaled to meet the spectrum there, so that ε₂ falls to zero with no step. That shape is a choice. The cut, and the share of ε₂ that the cap keeps, are the whole glass's. A nearly gapless cell's index can be a fifth from the others'. In plain r²SCAN this cell's gap is 0.61 eV at Γ, but 0.45 eV on the spectrum's mesh, so a gap at Γ overstates its band gap.", "check_against_measurements": {"summary": "Against measurements on chalcogenide films and glasses, this method's mean error, and its root-mean-square error in a change, were: density 3% low and 4% (32 cases, and 1 with no value); Young's modulus 14% low and 20% (32 cases); index 7% high and 11% (18 cases); dielectric constant κ 4% high and 24% (8 cases, and 2 with no value); Tauc gap 22% low and 29% (27 cases). Over amorphous materials of all sorts, they were 1% high and 2% for 50 bond lengths, and 1% high and 13% for 53 coordination numbers. Between like materials the Tauc gap did no better than predicting no change. There were too few cases to judge dielectric constant κ. No formation energy or thermal conductivity was compared. The check didn't have the cap on the spectrum, or our DFT code's relaxation, spectra and levels, so the errors with those are untested.", "properties": {"density": {"bar": "met", "least_change_taken_as_resolved": "10%"}, "Young's modulus": {"bar": "missed, with an error in a change of 20%, against a bar of 13% and 44% for predicting no change", "least_change_taken_as_resolved": "22%"}, "refractive index": {"bar": "missed, with an error in a change of 11%, against a bar of 3.5% and 22% for predicting no change", "least_change_taken_as_resolved": "13%"}, "mean bond length": {"bar": "missed, with an error in a change of 2.7% among films, against a bar of 2% and 22% for predicting no change", "least_change_taken_as_resolved": "4%"}, "mean coordination number": {"bar": "missed, with an error in a change of 13% (15% among films), against a bar of 10% and 69% for predicting no change", "least_change_taken_as_resolved": "17%"}}, "failed": {"Tauc gap, between like materials": "an error in a change of 29%, against a bar of 9% and 24% for predicting no change"}}, "atoms_in_the_cell": {"As": 18, "Sb": 28, "Te": 52}, "density_g_per_cm3": 5.832, "youngs_modulus_gpa": null, "mean_coordination": 2.592, "mean_bond_length_angstrom": 2.796, "formation_energy_ev_per_atom": 0.043, "refractive_index": 5.204, "tauc_gap_ev": 0.61, "bulk_modulus_gpa": null, "shear_modulus_gpa": null, "hse06_gap_between_levels_at_gamma_ev": 0.835, "failures": ["It gave no response to a field. As VASP had left it, its Born charges missed their sum rule by over 0.1 e an atom, as a stalled run's can, and it is left out."], "structure_from_the_learned_potential": {"cubic_cell_side_angstrom": 14.694, "positions_angstrom": {"As": [[6.35, 0.052, 9.846], [2.848, 13.963, 4.685], [5.694, 7.876, 8.157], [7.696, 8.371, 5.091], [10.528, 3.049, 7.249], [12.477, 1.55, 7.312], [9.633, 6.992, 4.218], [9.258, 13.618, 12.351], [11.829, 12.29, 14.464], [4.401, 4.501, 14.55], [5.99, 10.634, 12.912], [4.396, 0.153, 6.425], [9.392, 12.813, 14.668], [14.34, 2.227, 11.745], [11.559, 8.398, 4.904], [6.288, 12.069, 0.298], [12.986, 8.86, 8.198], [7.676, 6.848, 7.055]], "Sb": [[1.261, 0.159, 12.519], [12.511, 12.091, 6.4], [1.899, 11.997, 6.249], [2.413, 3.294, 4.95], [11.848, 8.974, 14.531], [4.177, 1.778, 0.147], [6.17, 3.755, 12.464], [4.602, 11.381, 3.668], [3.263, 6.609, 1.48], [0.861, 7.036, 4.991], [0.6, 13.103, 2.26], [6.292, 4.893, 5.707], [9.012, 12.207, 3.981], [6.37, 4.328, 1.7], [12.935, 1.668, 14.043], [2.659, 10.09, 0.255], [12.815, 7.418, 10.495], [14.65, 13.751, 7.424], [9.081, 5.445, 10.268], [3.606, 7.086, 12.301], [8.578, 1.281, 6.441], [3.564, 4.094, 9.212], [11.039, 4.111, 4.824], [12.227, 13.613, 2.066], [10.06, 4.787, 0.322], [11.774, 12.511, 9.236], [6.434, 11.609, 7.356], [14.143, 3.403, 8.416]], "Te": [[4.995, 2.391, 3.271], [6.935, 9.762, 9.52], [6.571, 2.778, 8.087], [12.777, 4.12, 1.377], [6.811, 10.265, 2.232], [10.115, 8.133, 10.196], [7.124, 1.919, 14.473], [8.38, 13.689, 8.575], [14.442, 4.431, 5.766], [8.103, 2.357, 10.399], [1.453, 4.704, 2.639], [3.801, 1.404, 11.941], [0.159, 11.34, 0.094], [14.504, 11.939, 9.651], [4.125, 13.249, 8.562], [2.9, 9.263, 10.604], [1.074, 1.086, 0.479], [1.75, 1.812, 8.42], [10.86, 14.105, 5.277], [9.836, 11.167, 11.47], [11.562, 4.092, 10.864], [12.707, 13.831, 12.572], [5.751, 6.146, 10.214], [5.405, 8.28, 14.192], [8.459, 3.254, 4.102], [6.611, 13.592, 12.251], [0.696, 0.815, 4.55], [10.353, 2.563, 12.885], [11.237, 10.988, 2.717], [13.34, 7.413, 3.245], [8.089, 5.868, 12.926], [4.705, 9.658, 5.971], [0.029, 11.078, 4.309], [9.157, 9.6, 13.706], [11.714, 6.866, 7.025], [9.666, 0.336, 1.389], [12.417, 2.1, 3.287], [13.457, 9.555, 12.215], [12.071, 6.26, 13.652], [5.679, 6.606, 3.523], [9.408, 7.466, 1.689], [3.882, 12.961, 0.857], [1.294, 7.515, 14.252], [3.535, 11.415, 12.21], [0.787, 8.472, 7.48], [1.335, 5.695, 10.232], [3.545, 5.618, 6.796], [6.263, 13.677, 4.903], [0.973, 4.297, 12.624], [9.057, 10.47, 6.28], [11.811, 0.614, 9.667], [2.537, 9.132, 2.99]]}}, "structure_relaxed_by_dft": {"cubic_cell_side_angstrom": 14.803, "positions_angstrom": {"As": [[6.381, 0.081, 9.927], [2.854, 13.862, 4.944], [5.524, 8.095, 8.168], [7.706, 8.461, 5.122], [10.615, 3.065, 7.254], [12.51, 1.488, 7.301], [9.669, 6.985, 4.454], [9.106, 13.653, 12.53], [11.72, 12.266, 14.428], [4.534, 4.851, 14.617], [5.904, 10.714, 12.936], [4.465, 0.183, 6.464], [9.342, 12.948, 0.052], [14.338, 2.292, 11.858], [11.619, 8.352, 5.213], [6.444, 12.023, 0.221], [13.246, 8.799, 8.313], [7.546, 7.029, 7.158]], "Sb": [[1.299, 0.289, 12.453], [12.411, 12.05, 6.626], [1.906, 11.896, 6.497], [2.432, 3.161, 4.979], [12.078, 8.949, 14.754], [4.207, 2.134, 0.105], [6.442, 3.809, 12.33], [4.73, 11.73, 3.661], [3.142, 6.508, 1.432], [0.884, 7.002, 5.044], [1.495, 13.555, 1.901], [6.276, 5.028, 5.79], [9.159, 12.282, 4.074], [6.401, 4.539, 1.798], [12.811, 1.618, 14.037], [2.568, 10.039, 0.335], [12.923, 7.555, 10.706], [14.659, 13.65, 7.445], [9.282, 5.654, 10.211], [3.68, 7.098, 12.179], [8.694, 1.338, 6.388], [3.533, 3.958, 9.269], [11.106, 4.077, 4.797], [12.388, 13.432, 1.918], [10.191, 4.833, 0.378], [11.758, 12.516, 9.405], [6.536, 11.723, 7.431], [14.195, 3.307, 8.451]], "Te": [[5.012, 2.487, 3.188], [6.862, 9.835, 9.588], [6.573, 2.741, 8.048], [12.859, 4.183, 1.408], [6.752, 10.312, 2.226], [10.282, 8.343, 10.187], [7.078, 2.085, 14.564], [8.421, 13.773, 8.755], [14.621, 4.368, 5.831], [8.201, 2.481, 10.372], [1.378, 4.636, 2.695], [3.736, 1.738, 11.987], [0.283, 11.724, 0.098], [14.518, 11.945, 9.752], [4.227, 13.454, 8.618], [2.845, 9.316, 10.564], [1.013, 1.119, 0.351], [1.702, 1.713, 8.45], [10.988, 14.149, 5.335], [9.579, 11.12, 11.822], [11.718, 4.242, 10.817], [12.768, 13.902, 12.655], [5.647, 6.162, 10.168], [5.391, 8.356, 14.135], [8.584, 3.122, 4.035], [6.474, 13.785, 12.398], [0.74, 0.624, 4.465], [10.418, 2.727, 12.791], [11.34, 10.945, 2.849], [13.382, 7.475, 3.456], [8.281, 5.933, 12.863], [4.751, 9.857, 5.963], [0.345, 11.161, 4.232], [9.322, 9.499, 14.069], [12.028, 6.692, 7.209], [10.113, 0.296, 1.467], [12.584, 2.109, 3.323], [13.541, 9.741, 12.397], [12.193, 6.268, 13.762], [5.63, 6.765, 3.583], [9.633, 7.412, 1.881], [4.35, 13.506, 1.075], [1.216, 7.66, 14.363], [3.362, 11.343, 12.377], [0.929, 8.372, 7.618], [1.335, 5.639, 10.255], [3.559, 5.496, 6.788], [6.391, 13.824, 4.952], [0.802, 4.407, 12.705], [9.13, 10.553, 6.344], [11.927, 0.533, 9.676], [2.282, 9.393, 3.252]]}}, "structure_as_vasp_had_left_it": {"cubic_cell_side_angstrom": 14.8, "positions_angstrom": {"As": [[6.375, 0.094, 9.926], [2.849, 13.849, 4.95], [5.508, 8.092, 8.153], [7.702, 8.455, 5.119], [10.619, 3.071, 7.246], [12.51, 1.483, 7.293], [9.678, 6.989, 4.452], [9.103, 13.657, 12.525], [11.714, 12.259, 14.42], [4.525, 4.846, 14.599], [5.902, 10.728, 12.923], [4.454, 0.185, 6.472], [9.334, 12.948, 0.051], [14.323, 2.302, 11.859], [11.631, 8.368, 5.198], [6.461, 12.025, 0.223], [13.262, 8.814, 8.312], [7.54, 7.021, 7.156]], "Sb": [[1.29, 0.292, 12.439], [12.404, 12.023, 6.628], [1.916, 11.866, 6.507], [2.433, 3.161, 4.999], [12.075, 8.948, 14.757], [4.207, 2.126, 0.113], [6.422, 3.821, 12.332], [4.722, 11.732, 3.66], [3.156, 6.533, 1.43], [0.9, 7.001, 5.027], [1.498, 13.57, 1.927], [6.28, 5.014, 5.773], [9.15, 12.28, 4.077], [6.413, 4.533, 1.777], [12.803, 1.624, 14.051], [2.57, 10.047, 0.324], [12.924, 7.557, 10.704], [14.657, 13.64, 7.431], [9.268, 5.657, 10.202], [3.653, 7.1, 12.171], [8.699, 1.335, 6.374], [3.54, 3.936, 9.278], [11.119, 4.089, 4.785], [12.39, 13.424, 1.919], [10.176, 4.825, 0.355], [11.753, 12.507, 9.413], [6.537, 11.72, 7.445], [14.194, 3.293, 8.467]], "Te": [[5.013, 2.493, 3.186], [6.859, 9.809, 9.599], [6.56, 2.732, 8.033], [12.86, 4.178, 1.392], [6.757, 10.306, 2.229], [10.278, 8.352, 10.175], [7.087, 2.078, 14.573], [8.418, 13.775, 8.751], [14.617, 4.373, 5.845], [8.193, 2.486, 10.366], [1.389, 4.663, 2.716], [3.739, 1.749, 11.972], [0.268, 11.73, 0.124], [14.523, 11.948, 9.761], [4.22, 13.447, 8.629], [2.834, 9.33, 10.545], [1.014, 1.132, 0.346], [1.697, 1.68, 8.449], [10.993, 14.142, 5.335], [9.568, 11.118, 11.814], [11.716, 4.252, 10.807], [12.766, 13.902, 12.646], [5.629, 6.128, 10.175], [5.381, 8.361, 14.13], [8.585, 3.134, 4.022], [6.467, 13.789, 12.404], [0.709, 0.597, 4.464], [10.404, 2.724, 12.782], [11.331, 10.932, 2.842], [13.382, 7.462, 3.437], [8.273, 5.947, 12.866], [4.75, 9.836, 5.98], [0.358, 11.152, 4.224], [9.314, 9.491, 14.067], [12.035, 6.706, 7.2], [10.106, 0.298, 1.473], [12.593, 2.098, 3.321], [13.545, 9.748, 12.399], [12.198, 6.263, 13.752], [5.639, 6.77, 3.57], [9.628, 7.411, 1.873], [4.365, 13.499, 1.111], [1.21, 7.666, 14.352], [3.352, 11.357, 12.371], [0.949, 8.373, 7.629], [1.33, 5.636, 10.255], [3.55, 5.473, 6.773], [6.393, 13.817, 4.969], [0.803, 4.407, 12.714], [9.133, 10.546, 6.353], [11.92, 0.534, 9.674], [2.306, 9.375, 3.245]]}}, "notes_on_the_results": {"why_null": "Values of youngs_modulus_gpa, bulk_modulus_gpa and shear_modulus_gpa that aren't known to be sound are left out."}, "run_times": ["melt and quench on a learned NEP in LAMMPS, and an anneal on PET-MAD-S 1.6, 6 runs (98 to 102 atoms): 1,042 to 1,335 s each on 4 vCPUs (AMD EPYC).", "r²SCAN+rVV10 relaxation in our DFT code, 6 runs (98 to 102 atoms): 77 to 516 s each on 8 vCPUs (AMD EPYC, Intel Xeon).", "r²SCAN optical spectrum and HSE06 levels in our DFT code, 6 runs (98 to 102 atoms): 109 to 219 s each on 16 vCPUs (AMD EPYC)."]}